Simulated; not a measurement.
{"subject": "Diffusion of one Sb adatom on Mo(110), with half a layer of O in threefold hollows (2×1)", "series": ["Adatoms on Mo(110), with half a layer of O in threefold hollows (2×1), in which the adatom changes"], "substrate": "The cell has Mo₆₄O₈ and one adatom, in 10.89 × 10.89 Å at 109°, and is 23.3 Å high. The slab was cut from the bulk crystal, with 4 atomic layers. The lowest 2 are held at the bulk's places. Its lattice constants are r²SCAN+rVV10's. The pattern of O is borrowed from W(110). The clean slab was relaxed in each semilocal method, also from one random shake, which found nothing lower by over 0.02 eV.", "method": {"r²SCAN+rVV10": "Plane-wave PAW in the DFT code, with a cutoff of 570 eV (the middle of a smooth one), 3 × 3 k-points centred on Γ, Gaussian smearing of 0.15 eV extrapolated to zero, and a dipole correction. Sites and saddles were run without spin, unless a test of each found a lower magnetic state. Each site and saddle is converged to 0.03 eV/Å on DFT's own forces, and each saddle's DFT curvature along its path is negative or nearly zero, unless a doubt says otherwise. Forces had an SCF tolerance of 1e-6 eV an atom, which is looser than the default. Each energy had the default, and the program's search for lower electronic states.", "rev-vdW-DF2": "Converged in the same way in the same cell, with a cutoff of 510 eV. Its points began at r²SCAN+rVV10's, and it had no search of its own for other sites or paths.", "RPBE": "Converged in the same way in the same cell, with a cutoff of 510 eV. Its points began at r²SCAN+rVV10's, and it had no search of its own for other sites or paths.", "search": "The learned potential PET-MAD-S v1.6.0, corrected to this case's 22 r²SCAN+rVV10 points, proposed the structures. From 18 unlike places it found 1 site and traced 3 paths between sites. Exchange with the surface's atoms isn't covered. Every energy here is DFT's, but which sites a saddle joins, and the stability of each point in other directions, rest on that corrected potential.", "left_out": "The energies have no zero-point or thermal part, and no spin–orbit coupling. The cell is neutral, and the surface has no defects but those named."}, "known_errors": ["Against 87 measured barriers on flat faces, mostly of metals, r²SCAN+rVV10's median error is 26% (0.08 eV), more often too high than too low, which misses our mark of 20%. Between cases that share an adatom or a substrate and differ by over 0.1 eV, it has the right order in 169 of 186 pairs, with a mean error of 47% of the mean difference. The measurements have errors too, and those of different laboratories sometimes differ severalfold. Only 9 of them aren't on metals (Ge(001), Si(001), TiO2(110), graphene), and there the median error is 31% (0.09 eV), or 26% in PBEsol.", "Against 26 measured adsorption energies of metal atoms, nearly all on metals, r²SCAN+rVV10's median error is 26% (0.53 eV; always guessing the measured median gives 15%), and it binds too strongly in 21. That misses our mark of 10%.", "A harder search from other starts, begun on another potential, was made for 19 random cases of this sort (4 slower ones, on the less symmetric faces above all, had not ended, and may do worse). It changed 1 of 18 barriers by over 0.03 eV (+0.12 eV), and 3 more had a value in only one of the searches. Rearranged structures are only met by chance, and it met one over 0.1 eV below the usual search's lowest in 4 of those cases. In one its lowest site was 0.1 eV (3%) lower.", "Thicker or wider slabs of this sort weren't tried with an adatom."], "meanings": "An adsorption energy is from the clean slab and the free atom, and is negative where the atom binds. A barrier for hopping is the highest saddle on the lowest route that was found from the adatom's lowest site to a copy of it, less that site's energy. A structure counts as rearranged, and not as a site, if an atom of the slab has left its place, or if the adatom lies over 2 Å below where it would touch the slab from above (by covalent radii).", "energies_eV": {"barrier for hopping, in the easiest direction": {"r²SCAN+rVV10": 0.714, "rev-vdW-DF2": 0.636, "RPBE": 0.622}, "barrier for hopping, in any other direction": {"r²SCAN+rVV10": 2.397, "rev-vdW-DF2": 2.236, "RPBE": 2.256}, "adsorption energy": {"r²SCAN+rVV10": -3.304, "rev-vdW-DF2": -3.38, "RPBE": -2.539}}, "agreement_between_methods": ["The barrier for hopping spans 0.092 eV among these 3 methods, or 14% of their mean size.", "The adsorption energy spans 0.841 eV among these 3 methods, or 27% of their mean size.", "They agree on the sign of each energy that more than one of them gives."], "rates_per_second": {"about": "At 25, 100, 250 and 400 °C, for crossing one copy of that saddle from the site that its barrier counts from, by transition-state theory with no tunnelling or recrossing. Every method takes r²SCAN+rVV10's prefactors, which treat the adatom alone, on a held slab, as a quantum harmonic oscillator. The prefactors haven't been checked against measurements, and an error of 0.1 eV in a barrier changes a rate 49-fold at 25 °C and 5.6-fold at 400 °C.", "hopping, in the easiest direction": {"prefactor": "2.4e12, 2.4e12, 2.4e12, 2.4e12 (from vibrations of 2.3, 3.3 and 4.9 THz at the site, and 3.0 and 5.1 THz across the saddle)", "r²SCAN+rVV10": "2.0e0, 5.4e2, 3.1e5, 1.1e7", "rev-vdW-DF2": "4.2e1, 6.1e3, 1.8e6, 4.1e7", "RPBE": "7.3e1, 9.4e3, 2.4e6, 5.2e7", "fastest_over_slowest": "36, 17, 7.7, 4.9"}, "hopping, in any other direction": {"prefactor": "1.6e12, 1.6e12, 1.6e12, 1.6e12 (from vibrations of 2.3, 3.3 and 4.9 THz at the site, and 4.3 and 5.4 THz across the saddle)", "r²SCAN+rVV10": "4.8e-29, 6.6e-21, 1.3e-11, 1.8e-6", "rev-vdW-DF2": "2.5e-26, 9.9e-19, 4.5e-10, 2.9e-5", "RPBE": "1.1e-26, 5.3e-19, 2.9e-10, 2.0e-5", "fastest_over_slowest": "5.3e2, 1.5e2, 36, 16"}}, "routes_in_r²SCAN+rVV10": {"barrier for hopping, in the easiest direction": "On the corrected potential the route has 1 move, of 2.7 Å, and advances by (-0.9, 2.6) Å.", "barrier for hopping, in any other direction": "On the corrected potential the route has 1 move, of 5.2 Å, and advances by (-4.5, -2.6) Å."}, "sites_and_saddles_in_r²SCAN+rVV10": {"lowest site": {"nearest_neighbours_A": "1 Mo at 2.72, 1 Mo at 2.76, 1 Mo at 2.82, 1 O at 2.97, 1 Mo at 3.17", "height_over_the_clean_slab's_outermost_atom_A": 1.06, "most_displaced_atom_of_the_slab": "O, by 0.19 Å", "adatom's_Bader_charge_e": -0.06, "adatom's_Hirshfeld_moment_muB": 0.0, "change_in_the_work_function_eV": -0.04, "atoms_around_the_adatom_A": "Sb 0.00 0.00 0.00; Mo 0.60 1.45 -2.22; Mo -1.19 -1.28 -2.14; Mo 1.50 -1.13 -2.11; O -2.75 -0.37 -1.05; Mo -2.00 1.30 -2.10; O 3.03 -0.30 -1.02; O 2.09 2.30 -1.03; O -1.68 -2.95 -1.04"}, "saddle of the hop in the easiest direction": {"energy_over_the_lowest_site_eV": 0.714, "nearest_neighbours_A": "1 Mo at 2.61, 1 Mo at 2.76", "height_over_the_clean_slab's_outermost_atom_A": 1.21, "most_displaced_atom_of_the_slab": "O, by 0.21 Å", "adatom's_Bader_charge_e": 0.03, "adatom's_Hirshfeld_moment_muB": 0.0, "change_in_the_work_function_eV": -0.06, "adatom's_rough_share_of_the_motion_along_the_path": 0.93, "atoms_around_the_adatom_A": "Sb 0.00 0.00 0.00; Mo 1.17 0.19 -2.33; Mo -1.54 0.02 -2.30; O -2.11 -1.70 -1.18; O 2.73 1.03 -1.18; O -2.98 1.01 -1.20; Mo -0.58 -2.51 -2.28; Mo 0.22 2.68 -2.35; Mo 2.04 -2.41 -2.35; O 3.48 -1.59 -1.20; O 1.66 3.55 -1.21"}, "saddle of the hop in another direction": {"energy_over_the_lowest_site_eV": 2.397, "nearest_neighbours_A": "1 O at 2.05, 1 O at 2.06, 1 Mo at 2.96, 1 Mo at 3.44", "height_over_the_clean_slab's_outermost_atom_A": 1.65, "most_displaced_atom_of_the_slab": "O, by 0.16 Å", "adatom's_Bader_charge_e": 0.98, "adatom's_Hirshfeld_moment_muB": 0.0, "change_in_the_work_function_eV": -0.79, "adatom's_rough_share_of_the_motion_along_the_path": 0.78, "atoms_around_the_adatom_A": "Sb 0.00 0.00 0.00; O -0.49 1.32 -1.49; O 0.38 -1.34 -1.52; Mo 0.97 0.41 -2.77; Mo -1.95 0.47 -2.79; Mo -1.05 -2.09 -2.85; Mo 1.85 -2.19 -2.76; Mo 0.02 2.95 -2.79"}}, "clean_surface": {"work_function_eV": {"r²SCAN+rVV10": 5.16, "rev-vdW-DF2": 5.37, "RPBE": 5.03}, "top_layer's_d_band_centre_from_the_Fermi_level_eV": {"r²SCAN+rVV10": {"Mo": -0.33}}}, "free_atom": {"moment_muB": {"r²SCAN+rVV10": 3.0, "rev-vdW-DF2": 3.0, "RPBE": 3.0}}, "run_times": ["r²SCAN+rVV10 relaxation of a clean slab (72 atoms): 1,120 s on 16 vCPUs (AMD EPYC).", "search for sites and paths on the learned potential PET-MAD-S v1.6.0 (73 atoms): 150 s on 8 vCPUs (Intel Xeon).", "r²SCAN+rVV10 single points that steer the search in the DFT code, 4 runs (73 atoms): 16 to 19 s each on one H100.", "search for sites and paths on the learned potential PET-MAD-S v1.6.0, corrected to the DFT points so far, 3 runs (73 atoms): 149 to 267 s each on 8 vCPUs (AMD EPYC, Intel Xeon).", "r²SCAN+rVV10 points that settle a minimum, and its search for lower states, in the DFT code (73 atoms): 50 s on one H100.", "r²SCAN+rVV10 points that settle a saddle, and its search for lower states, in the DFT code, 2 runs (73 atoms): 55 to 66 s each on one H100.", "r²SCAN+rVV10 single point of a clean slab, with the search for lower states, in the DFT code (72 atoms): 972 s on 16 vCPUs (AMD EPYC).", "r²SCAN+rVV10 states of a free atom in the DFT code (1 atoms): 58 s on 8 vCPUs (AMD EPYC).", "r²SCAN+rVV10 single points for the adatom's vibrations in the DFT code, 3 runs (73 atoms): 27 to 38 s each on one H100.", "rev-vdW-DF2 relaxation of a clean slab, 2 runs (72 atoms): 62 to 429 s each on 16 vCPUs (AMD EPYC, Intel Xeon).", "rev-vdW-DF2 single point of a clean slab, with the search for lower states, in the DFT code (72 atoms): 368 s on 16 vCPUs (Intel Xeon).", "rev-vdW-DF2 states of a free atom in the DFT code (1 atoms): 109 s on 8 vCPUs (Intel Xeon).", "rev-vdW-DF2 points that settle a minimum, and its search for lower states, in the DFT code (73 atoms): 37 s on one H100.", "rev-vdW-DF2 points that settle a saddle, and its search for lower states, in the DFT code, 2 runs (73 atoms): 37 to 38 s each on one H100.", "RPBE relaxation of a clean slab, 2 runs (72 atoms): 64 to 455 s each on 16 vCPUs (AMD EPYC, Intel Xeon).", "RPBE single point of a clean slab, with the search for lower states, in the DFT code (72 atoms): 380 s on 16 vCPUs (Intel Xeon).", "RPBE states of a free atom in the DFT code (1 atoms): 24 s on 8 vCPUs (Intel Xeon).", "RPBE points that settle a minimum, and its search for lower states, in the DFT code (73 atoms): 46 s on one H100.", "RPBE points that settle a saddle, and its search for lower states, in the DFT code, 2 runs (73 atoms): 40 to 43 s each on one H100."]}